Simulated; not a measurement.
{"formula": "NaAuNpSe3", "space_group": "Cmcm", "property": "Mössbauer parameters", "of": {"nucleus": "197Au"}, "method": {"name": "r²SCAN+rVV10", "program": "dft", "known_error": "Those of linear gold(I) were 11 to 38% too small, and those of square-planar gold(III) up to 1.9 mm/s off, most of all where the measured one is near zero. These runs use the DFT code's usual PAW data, as the ground state did."}, "notes": ["The hyperfine field rests on the calculated magnetic order, leaves out its orbital and dipolar parts, which can be as large, and isn't given as a value. It has hardly been tested at this nucleus, and may be several times off.", "Spin–orbit coupling is left out, which can move the gradients at and beside Au and Np. In our tests it moved some heavy elements' by next to nothing, and Bi's in Bi₂Se₃ by over half.", "The gradients are those of the magnetic state, whose order, uneven filling of the orbitals or slight distortion can give a site a gradient or an asymmetry that the structure's symmetry forbids.", "The remaining notes are on the crystal's structure and ground state.", "A partly filled 5f shell has several states in r²SCAN, and a calculation can end in one that is up to 0.1 eV per atom above the lowest, with another gap and another ranking of the magnetic orders.", "The ground state's moments on neptunium are the spins alone, without the orbital moments that spin–orbit coupling brings. The real moments on neptunium, and their order, may be quite different, or they may vanish.", "r²SCAN puts the filled 5f levels of neptunium too high and the empty ones too low, so the real gap may be much wider than r²SCAN's.", "r²SCAN+rVV10 can choose the wrong magnetic order, or give one to a crystal that really has none."], "caution": "The crystal's structure or ground state is in some doubt; see the notes after the results.", "structure": {"cell": {"a": 4.099, "b": 13.528, "c": 10.641}, "sites": [["Na", "4c", 0, 0.2404, 0.25], ["Au", "4c", 0, 0.5365, 0.25], ["Np", "4a", 0, 0, 0], ["Se", "4c", 0, 0.9126, 0.25], ["Se", "8f", 0, 0.3587, 0.5516]], "relaxed_in": "r²SCAN+rVV10", "starting_structure": "a calculated one from the Open Quantum Materials Database"}, "values": {"sites": {"Au": {"isomer_shift_mm_per_s": null, "quadrupole_splitting_mm_per_s": -1.12, "Vzz_1e21_V_per_m2": -10.3, "asymmetry": 0.33, "Vzz_axis": "along c", "contact_hyperfine_field_T": null}}}, "ground_state": {"method": "r²SCAN+rVV10", "program": "dft", "energy_above_hull_meV_per_atom": null, "magnetic_order": "ferromagnetic", "kind_of_order_is_decided_in_this_method": null}, "notes_on_the_results": {"notes": ["The parameters are for atoms at rest. Velocities are for the γ ray of 77.3 keV. The splitting has the sign of eQVzz, for the ground level's tabulated quadrupole moment Q of +547 mb (Stone, IAEA, INDC(NDS)-0833, 2021).", "At Au the isomer shift comes out as −0.26 mm/s.", "At Au the calculation gives a contact hyperfine field of +3.8 T, counted as positive along the crystal's net spin moment.", "By Löwdin's projections in the DFT code, Au's d orbitals hold 9.66 electrons, and dxy + dx²−y² − (dxz + dyz)/2 − dz² is +0.07, with z along the axis of Vzz. These counts move charge from anions to cations, so they compare only between sites with like neighbours, and to about 0.03 electron. A positive imbalance makes Vzz more positive, but uneven p orbitals, which aren't counted, often outweigh it.", "The isomer shift is against a source in Pt, from the density at the nucleus by a straight line that is fitted to the measured shifts of 12 sites. It misses those by nearly a fifth of their range, so the shift isn't given as a value.", "The remaining notes are on the crystal's structure and ground state.", "The magnetic order is undecided, since the states that were compared may fill their orbitals differently.", "We don't give the energy above the hull and a verdict on whether the magnetic order is decided, which are in doubt."]}, "run_times": {"this_property": ["r²SCAN+rVV10 single point with electric field gradients (12 atoms, 144 k-points, spin-polarised): 2.2 min on 4 vCPUs (Intel Xeon).", "r²SCAN+rVV10 single point (12 atoms, 144 k-points, spin-polarised): 4.5 min on 16 vCPUs (Intel Xeon).", "Together these used 82 vCPU-minutes."]}}